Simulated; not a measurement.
{"formula": "MgFe2RuC", "space_group": "P4/mmm", "property": "magnetic moments under pressure", "method": {"name": "r²SCAN, from cells of slightly less and more volume with the shape and atoms relaxed, at 0 K", "program": "dft", "known_error": "In our tests of r²SCAN on three strongly magnetic metals, the net moment's fall with pressure was within 12% of the measured one in two of them, but three times too small in YFe₂, and in 29 crystals whose d ln m/d ln V was 1 or more, another meta-GGA found no magnetic order in half, and typically differed by a factor of two in the rest."}, "notes": ["The remaining notes are on the crystal's structure and ground state.", "r²SCAN puts the magnetic metals Cr, Fe and Co too low in energy beside many of their compounds, so one that has been made can seem unstable, most of all where that element is among its competing phases.", "r²SCAN can give a metal moments that are too large, or that the real one lacks, and can choose the wrong order."], "caution": "The crystal's structure or ground state is in some doubt; see the notes after the results.", "values": {"log_moment_slope_with_log_volume": 1.01, "hydrostatic_bulk_modulus_GPa": 166}, "structure": {"cell": {"a": 3.889, "c": 4.05}, "sites": [["Mg", "1a", 0, 0, 0], ["Fe", "2e", 0, 0.5, 0.5], ["Ru", "1c", 0.5, 0.5, 0], ["C", "1d", 0.5, 0.5, 0.5]], "relaxed_in": "r²SCAN", "starting_structure": "a calculated one from the Alexandria database"}, "ground_state": {"method": "r²SCAN", "program": "dft", "energy_above_hull_meV_per_atom": 116, "magnetic_order": "antiferromagnetic"}, "notes_on_the_results": {"notes": ["With 2% less and more volume (steps of 0.02 in ln V), and the shape and atoms relaxed, in the same magnetic order, the pressure changes by +3.46 and −3.18 GPa, which is a bulk modulus of 166 GPa. Each 1% of volume changes a by 0.38% and c by 0.25%.", "The integral of the spin density's size, which is 1.14 μB per atom, changes by −2.06% when squeezed and by +1.96% when stretched, so d ln m/d ln V is 1.01.", "The remaining notes are on the crystal's structure and ground state.", "In its magnetic order, a distortion strains the crystal by up to 1.3%, which is averaged out in the structure that is given."]}, "run_times": {"this_property": ["r²SCAN relaxation in a fixed cell, 6 runs (10 atoms, 756 k-points, spin-polarised, 1 step): 15 to 29 s each on 16 vCPUs (AMD EPYC), summing to 2.0 min."]}}